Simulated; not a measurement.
{"formula": "Ti2Nb2Co", "space_group": "I4/mmm", "property": "orbital make-up of the electronic states", "method": {"name": "r²SCAN, with Löwdin's projections of the states", "program": "our DFT code", "known_error": "In our tests on 61 crystals, our DFT code and VASP agreed within 0.05 eV on a centre and 1 point on a share nine times in ten, but another choice of orbitals often changes a share by 10 to 60% of itself, and typically moves a centre by 0.1 eV, or by 0.3 for an early metal's d and 0.7 for a metal's p."}, "notes": ["Our DFT code projects the states on free atoms' orbitals, made orthogonal by Löwdin's method, and our own script averages over energy, so counts and shares are approximate.", "A shell's centre is the mean energy of the middle 80% of its filled states, over all its element's atoms, and its marks are the means around their 10% and 90% points. Its count includes its share of the bonds, so a formally empty shell has one too.", "Energies are from the Fermi level, and states are counted down to −12 eV, or −17 for Ti 3d and Nb 4d. A shell may have gaps between its marks, so its centre is a mean and needn't be a level. Weight in a distant band can pull a mark far out, and the centre too.", "Densities of states are of both spins, and are converged to about 5%, except beside narrow peaks and in dips. Those at the Fermi level are averaged over about 0.1 eV, so beside a steep edge they take in its tail.", "The rest of the states lies in shells that aren't named, such as most elements' outer s, or in no orbital, as between the atoms. Most metals' empty p shells aren't projected on, so their neighbours' counts and shares take in part of that weight.", "The remaining notes are on the crystal's structure and ground state.", "r²SCAN puts the magnetic metals Cr, Fe and Co too low in energy beside many of their compounds, so one that has been made can seem unstable, most of all where that element is among its competing phases.", "r²SCAN can give a metal moments that are too large, or that the real one lacks, and can choose the wrong order."], "values": {"filled_shells": {"Ti 3d": {"electrons_per_atom": 2.9, "centre_eV": -1.55, "lower_mark_eV": -3.3, "upper_mark_eV": -0.3}, "Nb 4d": {"electrons_per_atom": 4.4, "centre_eV": -1.7, "lower_mark_eV": -3.3, "upper_mark_eV": -0.4}, "Co 3d": {"electrons_per_atom": 7.8, "centre_eV": -2.26, "lower_mark_eV": -3.5, "upper_mark_eV": -1.0}}, "states_at_the_fermi_level_per_eV_per_atom": 0.88, "mean_states_per_eV_per_atom_in_ranges_from_the_fermi_level": {"−1.5 to 0 eV": 1.28, "−0.3 to 0 eV": 1.05, "0 to 0.3 eV": 0.87, "0 to 1.5 eV": 0.91}, "shares_at_the_fermi_level_percent": {"Nb 4d": 43, "Ti 3d": 36, "Co 3d": 6, "the rest": 15}, "states_at_the_fermi_level_per_eV_per_atom_of_its_element": {"Ti 3d": 0.8, "Nb 4d": 0.94, "Co 3d": 0.26}}, "structure": {"cell": {"a": 3.156, "c": 15.981}, "sites": [["Ti", "4e", 0, 0, 0.4094], ["Nb", "4e", 0, 0, 0.1984], ["Co", "2a", 0, 0, 0]], "relaxed_in": "r²SCAN", "starting_structure": "a calculated one from the Alexandria database"}, "ground_state": {"method": "r²SCAN", "program": "our DFT code", "energy_above_hull_meV_per_atom": 62, "magnetic_order": "antiferromagnetic"}, "notes_on_the_results": {"notes": ["Within 1.5 eV of the Fermi level the density of states, per eV and atom and averaged over about 0.1 eV, is highest (1.87) at the upper end of that range. Within 1.5 eV of the Fermi level it is lowest (0.70) at +1.10 eV."]}, "run_times": {"this_property": ["Our DFT code, r²SCAN single point with density of states (10 atoms, 363 k-points, 2,205-point k-mesh for the density of states, spin-polarised): 37 s on 16 vCPUs (Intel Xeon)."]}}